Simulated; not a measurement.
{"material": "amorphous Ge₂₈S₅₆Se₁₆", "family": "infrared chalcogenide glasses", "design": {"base": "S", "second": "Ge", "second_percent": 28, "third": "Se", "third_percent": 16, "fourth": null, "fourth_percent": 0}, "nominal_atomic_percent": {"Ge": 28.0, "S": 56.0, "Se": 16.0}, "method": "One cell of this glass, which learned potentials quenched from the melt and DFT then relaxed. One cell's values scatter about the glass's. The melts were cooled under a load, which was chosen to bring six trial glasses near their measured densities. So fast a quench leaves more disorder than a real glass has, and the composition may really crystallise or unmix. VASP then calculated the cells in r²SCAN+rVV10 at one k-point, without spin. A learned potential proposes how the ions follow a strain or a field, and directions in which it slides are pinned. That can leave one cell's modulus a fifth too high. The moduli are Voigt's averages, an upper bound. Neighbours are counted within 0.4 Å of the sum of their covalent radii but not across four-membered rings, and their means are over the atoms. The mean bond length averages each kind of bond's median. The formation energy is from the elements' crystals and molecules, with no correction. The electrons' responses are plain r²SCAN's. The spectrum is of independent electrons on a finer mesh, with the empty bands raised by HSE06's shift. Tauc's line is fitted where α is 100,000 to 400,000 per cm. The index is at 1550 nm, from that spectrum alone. The index leaves out the defects' absorption, below the Tauc gap or under 0.25 eV in r²SCAN. A nearly gapless cell's index can be a fifth from the others'.", "check_against_measurements": {"summary": "Against measurements on chalcogenide films and glasses, this method's mean error, and its root-mean-square error in a change, were: density 3% low and 4% (32 cases, and 1 with no value); Young's modulus 14% low and 20% (32 cases); index 7% high and 11% (18 cases); dielectric constant κ 4% high and 24% (8 cases, and 2 with no value); Tauc gap 22% low and 29% (27 cases). Over amorphous materials of all sorts, they were 1% high and 2% for 50 bond lengths, and 1% high and 13% for 53 coordination numbers. Between like materials the Tauc gap did no better than predicting no change. There were too few cases to judge dielectric constant κ. No formation energy or thermal conductivity was compared.", "properties": {"density": {"bar": "met", "least_change_taken_as_resolved": "10%"}, "Young's modulus": {"bar": "missed, with an error in a change of 20%, against a bar of 13% and 44% for predicting no change", "least_change_taken_as_resolved": "22%"}, "refractive index": {"bar": "missed, with an error in a change of 11%, against a bar of 3.5% and 22% for predicting no change", "least_change_taken_as_resolved": "13%"}, "mean bond length": {"bar": "missed, with an error in a change of 2.7% among films, against a bar of 2% and 22% for predicting no change", "least_change_taken_as_resolved": "4%"}, "mean coordination number": {"bar": "missed, with an error in a change of 13% (15% among films), against a bar of 10% and 69% for predicting no change", "least_change_taken_as_resolved": "17%"}}, "failed": {"Tauc gap, between like materials": "an error in a change of 29%, against a bar of 9% and 24% for predicting no change"}}, "atoms_in_the_cell": {"Ge": 28, "S": 56, "Se": 16}, "density_g_per_cm3": 2.81, "youngs_modulus_gpa": 9.85, "mean_coordination": 2.56, "mean_bond_length_angstrom": 2.251, "formation_energy_ev_per_atom": -0.228, "bulk_modulus_gpa": 8.894, "shear_modulus_gpa": 3.744, "failures": [], "structure_from_the_learned_potential": {"cubic_cell_side_angstrom": 14.407, "positions_angstrom": {"Ge": [[0.828, 13.637, 4.109], [9.077, 14.055, 6.001], [6.205, 12.592, 10.268], [0.772, 10.784, 4.56], [0.993, 12.648, 12.512], [9.101, 0.524, 2.773], [11.041, 2.527, 0.406], [0.418, 2.078, 3.781], [4.449, 5.313, 14.227], [6.227, 1.373, 0.768], [8.043, 4.237, 14.32], [12.993, 3.734, 13.033], [4.814, 7.926, 11.947], [11.202, 7.447, 9.23], [1.853, 4.863, 5.199], [9.948, 9.934, 0.803], [13.722, 5.632, 10.975], [9.068, 8.722, 4.118], [10.469, 6.231, 5.936], [8.607, 13.797, 9.373], [14.387, 0.259, 9.771], [3.167, 13.773, 10.04], [7.934, 7.482, 10.873], [12.853, 4.383, 5.652], [12.323, 9.482, 2.885], [11.701, 13.7, 8.192], [2.601, 8.139, 5.673], [4.402, 13.309, 13.211]], "S": [[3.212, 6.777, 1.04], [11.075, 8.168, 0.04], [7.226, 0.051, 10.958], [11.192, 2.492, 12.583], [3.895, 5.046, 6.078], [9.131, 11.111, 13.503], [10.653, 13.988, 10.119], [0.883, 7.059, 10.325], [1.314, 9.768, 6.472], [10.053, 1.143, 4.685], [0.138, 9.439, 2.903], [7.895, 11.674, 9.153], [12.815, 8.869, 8.593], [8.257, 9.311, 2.118], [4.382, 5.753, 12.036], [2.466, 12.806, 14.221], [9.003, 6.467, 4.272], [13.65, 12.801, 8.761], [4.726, 13.042, 8.663], [8.143, 5.254, 10.993], [8.122, 0.731, 7.658], [12.293, 1.276, 7.367], [13.203, 3.113, 0.739], [10.528, 12.502, 6.754], [4.235, 2.171, 1.391], [6.896, 8.3, 12.666], [7.263, 1.77, 2.694], [13.618, 12.304, 4.921], [10.791, 4.111, 6.518], [12.836, 5.96, 12.983], [2.421, 12.105, 3.831], [4.206, 8.977, 4.314], [1.96, 0.857, 8.949], [8.576, 12.766, 3.049], [9.777, 4.104, 1.349], [2.014, 7.564, 14.007], [12.074, 5.401, 9.477], [0.155, 3.583, 11.439], [1.204, 0.902, 5.509], [1.342, 6.844, 4.372], [7.264, 2.344, 13.449], [0.251, 0.409, 2.309], [6.043, 13.61, 0.302], [9.642, 7.42, 7.648], [7.506, 13.03, 4.787], [4.768, 8.714, 9.859], [9.221, 5.289, 12.737], [14.359, 0.176, 12.017], [3.961, 0.541, 11.776], [10.523, 0.463, 1.066], [11.556, 11.181, 1.698], [13.024, 1.971, 9.168], [10.703, 12.396, 13.115], [12.777, 2.933, 3.968], [11.714, 7.536, 1.898], [12.156, 11.436, 12.051]], "Se": [[3.425, 6.741, 7.421], [3.444, 3.155, 14.014], [1.979, 11.803, 10.552], [13.952, 8.819, 10.478], [11.112, 9.627, 4.937], [6.569, 7.798, 8.923], [1.952, 3.72, 3.148], [12.657, 6.721, 5.217], [0.431, 4.043, 6.923], [6.428, 5.469, 1.116], [7.424, 9.432, 5.674], [13.877, 11.049, 13.418], [5.388, 11.421, 12.149], [10.068, 8.511, 11.023], [3.188, 9.219, 13.123], [5.967, 7.782, 4.823]]}}, "structure_relaxed_by_dft": {"cubic_cell_side_angstrom": 14.437, "positions_angstrom": {"Ge": [[0.76, 13.661, 4.137], [9.13, 14.019, 6.027], [6.223, 12.562, 10.331], [0.742, 10.8, 4.584], [1.01, 12.72, 12.57], [9.111, 0.487, 2.79], [11.072, 2.513, 0.418], [0.364, 2.079, 3.802], [4.491, 5.345, 14.213], [6.275, 1.411, 0.757], [8.094, 4.277, 14.355], [13.028, 3.738, 13.062], [4.826, 8.014, 11.968], [11.2, 7.488, 9.238], [1.84, 4.857, 5.187], [9.988, 10.001, 0.787], [13.741, 5.666, 11.0], [9.058, 8.729, 4.099], [10.482, 6.271, 5.95], [8.644, 13.756, 9.413], [14.421, 0.256, 9.78], [3.185, 13.775, 10.065], [7.952, 7.525, 10.915], [12.862, 4.425, 5.656], [12.323, 9.489, 2.896], [11.734, 13.711, 8.213], [2.585, 8.137, 5.632], [4.427, 13.354, 13.246]], "S": [[3.23, 6.745, 1.036], [11.139, 8.261, 14.429], [7.265, 14.428, 11.008], [11.228, 2.465, 12.624], [3.884, 5.062, 6.069], [9.213, 11.234, 13.511], [10.695, 13.973, 10.157], [0.86, 7.131, 10.371], [1.303, 9.766, 6.481], [10.117, 1.071, 4.699], [0.123, 9.464, 2.906], [7.912, 11.63, 9.208], [12.812, 8.917, 8.606], [8.291, 9.291, 2.065], [4.416, 5.826, 12.024], [2.485, 12.893, 14.279], [9.001, 6.472, 4.284], [13.695, 12.81, 8.801], [4.753, 13.012, 8.708], [8.189, 5.297, 11.048], [8.167, 0.665, 7.691], [12.31, 1.263, 7.384], [13.229, 3.139, 0.755], [10.568, 12.461, 6.798], [4.271, 2.225, 1.333], [6.924, 8.352, 12.711], [7.289, 1.77, 2.712], [13.593, 12.303, 4.949], [10.806, 4.141, 6.532], [12.86, 5.976, 13.018], [2.377, 12.151, 3.862], [4.17, 8.871, 4.179], [1.981, 0.825, 8.959], [8.553, 12.762, 3.056], [9.811, 4.094, 1.373], [2.054, 7.549, 14.024], [12.092, 5.442, 9.493], [0.143, 3.601, 11.447], [1.115, 0.9, 5.545], [1.286, 6.84, 4.356], [7.323, 2.379, 13.468], [0.181, 0.402, 2.332], [6.104, 13.674, 0.264], [9.627, 7.457, 7.656], [7.528, 13.028, 4.814], [4.818, 8.795, 9.868], [9.285, 5.322, 12.776], [14.384, 0.192, 12.038], [3.996, 0.539, 11.784], [10.545, 0.444, 1.08], [11.576, 11.235, 1.752], [13.034, 1.956, 9.188], [10.817, 12.468, 13.156], [12.764, 2.958, 3.977], [11.683, 7.578, 1.862], [12.247, 11.448, 12.119]], "Se": [[3.417, 6.773, 7.394], [3.524, 3.18, 13.956], [1.994, 11.819, 10.632], [13.928, 8.871, 10.51], [11.106, 9.628, 4.943], [6.58, 7.778, 8.961], [1.926, 3.691, 3.14], [12.676, 6.77, 5.232], [0.415, 4.028, 6.91], [6.46, 5.528, 1.088], [7.409, 9.466, 5.646], [13.959, 11.104, 13.5], [5.394, 11.424, 12.231], [10.09, 8.566, 11.043], [3.22, 9.26, 13.214], [5.953, 7.779, 4.842]]}}, "run_times": ["melt and quench on a learned NEP in LAMMPS, and an anneal on PET-MAD-S 1.6, 6 runs (100 atoms): 1,135 to 1,205 s each on 4 vCPUs (AMD EPYC).", "r²SCAN+rVV10 relaxation in VASP, 6 runs (100 atoms): 273 to 602 s each on 16 vCPUs (AMD EPYC, Intel Xeon).", "r²SCAN response to a field in VASP, 4 runs (100 atoms): 980 to 2,597 s each on 16 vCPUs (AMD EPYC, Intel Xeon).", "r²SCAN+rVV10 force constants in VASP, 4 runs (100 atoms): 581 to 702 s each on 16 vCPUs (AMD EPYC, Intel Xeon).", "r²SCAN+rVV10 elastic constants in VASP, 6 runs (100 atoms): 703 to 1,280 s each on 16 vCPUs (AMD EPYC, Intel Xeon).", "HSE06 levels in VASP, 4 runs (100 atoms): 178 to 279 s each on 16 vCPUs (AMD EPYC, Intel Xeon).", "r²SCAN optical spectrum in VASP, 4 runs (100 atoms): 376 to 945 s each on 16 vCPUs (AMD EPYC, Intel Xeon)."]}